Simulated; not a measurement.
{"formula": "K2CdCrCl6", "space_group": "P2_1/c", "property": "orbital make-up of the electronic states", "method": {"name": "r²SCAN+U+rVV10 (U = 1 eV on Cr), with Löwdin's projections of the states", "program": "our DFT code", "known_error": "In our tests on eleven compounds of Cr to Ni, VASP's U, which acts on other orbitals than our DFT code's, gave the d states 1 to 9 points more of the valence edge, in one made the lowest empty state another band's, and moved the d states' centre up by up to 0.4 eV and the anion's p down by up to 0.6 in the five where those were compared, while another choice of orbitals often changes a share by 10 to 60% of itself."}, "notes": ["Our DFT code projects the states on free atoms' orbitals, made orthogonal by Löwdin's method, and our own script averages over energy, so counts and shares are approximate.", "A shell's centre is the mean energy of the middle 80% of its filled states, over all its element's atoms, and its marks are the means around their 10% and 90% points. Its count includes its share of the bonds, so a formally empty shell has one too.", "In our tests against measurement (in arXiv:1505.05245 and arXiv:2007.11150), r²SCAN put the d states of Zn and Cd 1.6 to 3.2 eV too high.", "Energies are from the valence-band top, and states are counted down to −17 eV. A shell may have gaps between its marks, so its centre is a mean and needn't be a level. Weight in a distant band can pull a mark far out, and the centre too.", "The U lowers the filled states of the shell that it acts on and raises the empty ones, so these figures depend on its size.", "The shares of the highest filled and the lowest empty state are means over any states that are degenerate with them. Those within 0.3 eV can differ, since a flatter band nearby can outweigh that state.", "The rest of the states lies in shells that aren't named, such as most elements' outer s, or in no orbital, as between the atoms. Most metals' empty p shells aren't projected on, so their neighbours' counts and shares take in part of that weight.", "The remaining notes are on the crystal's structure and ground state.", "In our tests on five chlorides and bromides, the gap in r²SCAN with a U was up to 1.5 eV too narrow.", "r²SCAN+U+rVV10 can choose the wrong magnetic order, or give one to a crystal that really has none."], "caution": "The crystal's structure or ground state is in some doubt; see the notes after the results.", "structure": {"cell": {"a": 6.853, "b": 7.368, "c": 11.993, "beta": 124.27}, "sites": [["K", "4e", 0.2236, 0.0792, 0.7489], ["Cd", "2a", 0, 0, 0], ["Cr", "2d", 0.5, 0, 0.5], ["Cl", "4e", 0.1707, 0.1839, 0.4607], ["Cl", "4e", 0.257, 0.6878, 0.4587], ["Cl", "4e", 0.3449, 0.0063, 0.2628]], "relaxed_in": "r²SCAN+U+rVV10 (U = 1 eV on Cr)", "starting_structure": "a calculated one from the Alexandria database"}, "values": {"filled_shells": {"K 3p": {"electrons_per_atom": 6.0, "centre_eV": -13.36, "lower_mark_eV": -13.4, "upper_mark_eV": -13.3}, "Cd 4d": {"electrons_per_atom": 10.0, "centre_eV": -8.88, "lower_mark_eV": -9.0, "upper_mark_eV": -8.4}, "Cr 3d": {"electrons_per_atom": 4.6, "centre_eV": -2.17, "lower_mark_eV": -4.8, "upper_mark_eV": -0.5}, "Cl 3p": {"electrons_per_atom": 5.7, "centre_eV": -3.61, "lower_mark_eV": -5.2, "upper_mark_eV": -2.7}}, "shares_within_0.3_eV_of_the_valence_band_top_percent": {"Cr 3d": 68, "Cl 3p": 24, "the rest": 7}, "shares_within_0.3_eV_of_the_conduction_band_bottom_percent": {"Cr 3d": 67, "Cl 3p": 21, "the rest": 12}, "shares_of_the_highest_filled_state_percent": {"Cr 3d": 62, "Cl 3p": 30, "Cd 4d": 1, "the rest": 7}, "shares_of_the_lowest_empty_state_percent": {"Cr 3d": 63, "Cl 3p": 20, "the rest": 16}, "other_spins_edge_below_the_valence_band_top_eV": 2.48, "other_spins_edge_above_the_conduction_band_bottom_eV": 1.1, "top_and_bottom_have_opposite_spins": false}, "ground_state": {"method": "r²SCAN+U+rVV10", "program": "our DFT code", "energy_above_hull_meV_per_atom": 25, "magnetic_order": "ferromagnetic"}, "notes_on_the_results": {"notes": ["The highest energy at which K 3p holds most of the states is −13.27 eV, and the next band begins 4.15 eV above that.", "The remaining notes are on the crystal's structure and ground state.", "The electrons with a U may settle in several states, and this is the lowest that a search found in this cell."]}, "run_times": {"this_property": ["Our DFT code, r²SCAN+U+rVV10 single point with density of states (20 atoms, 48 k-points, 384-point k-mesh for the density of states, spin-polarised): 2.5 min on 16 vCPUs (Intel Xeon)."]}}